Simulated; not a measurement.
{"fragment": "CH3N(CH3)CHCH2", "formula": "C4H9N", "face": "NiAl(110)", "about": "Part of a network of reactions for the thermal atomic layer deposition of NiAl on itself. The slab was cut from the crystal at rev-vdW-DF2's lattice (a = 2.881 Å), and is 6.2 Å thick, with its lowest 50% of atoms held and Al and Ni outermost. In rev-vdW-DF2 it had the lowest surface energy of 8 endings of 5 low-index faces that aren't polar, each in its smallest cell, at chemical potentials midway between those of the film's equilibria with its two neighbouring solids. In rev-vdW-DF2's tests of this slab with Cl, CO and an adatom, a finer k-mesh than the energies' moved an energy of adsorption by up to 0.02 eV (1.2%), a wider cell (where the site was the same) by 0.01 eV (1.1%), and more held layers by 0.04 eV (2.9%), where the percentages are of those energies' mean size.", "method": "Plane-wave PAW DFT. rev-vdW-DF2 made the structures and vibrations, from starts that learned potentials proposed, and r²SCAN+rVV10, optB88-vdW and RPBE are single points on those structures. optB88-vdW is close kin to rev-vdW-DF2, so their agreement shows little, and RPBE has no dispersion, so it binds large fragments too weakly. A star marks what is adsorbed. Each fragment is alone in its cell on a clean face, where a film that grows is crowded and rough. Energies are electronic, with no zero-point energy unless they say so. The slab is Al32Ni32, with its lowest 32 atoms held, in a cell of 0.94 nm² by 25 Å, with a dipole correction. Its k-mesh is 2×2 shifted for structures and 3×3 for energies, which are extrapolated from a Gaussian smearing of 0.2 eV. Each energy had a search for lower electronic states. rev-vdW-DF2's also tested for a magnet, and the other methods have spin only where it found one. Free molecules and solids were relaxed in rev-vdW-DF2 too, in cells and meshes of their own, and each method has one cutoff for them and the slab. Atoms count as bonded within 1.22 times the sum of their covalent radii plus 0.1 Å, and hollows of different stacking aren't told apart. Wavenumbers are with the slab held still, so by the reduced mass the stretch of a bond to one of its atoms is too low, by up to about half where that atom is much the lighter.", "search": "The learned potential PET-MAD relaxed 112 starts, which were made by docking it at random sites. It then tried 96 changes to the lowest. Another learned potential relaxed 144 more starts. DFT relaxed 5 of the proposed structures.", "known_errors": ["Against 9 binding energies of H, O and small molecules on Ru, Rh and Ir, derived from measurements, the mean absolute error was 0.33 eV (29% of the mean size) in rev-vdW-DF2, 0.49 (43%) in r²SCAN+rVV10, 0.33 (29%) in optB88-vdW and 0.29 (25%) in RPBE. In rev-vdW-DF2, all of them were too strong. RPBE's error is mostly that of NH₃ and two alkanes, which it binds too weakly or not at all. In rev-vdW-DF2, 7 differences between them of over 0.2 eV (0.61 on average) were 25% off, and 100% had the right sign. So rev-vdW-DF2 missed our pass mark (0.2 eV and 25%, with differences under 50% off and 85% right in sign). Trends between faces are barely tested. No measured case had a halogen, a precursor or a large ligand, or was on Mo or a compound.", "A random 75 early fragments were searched again, about three times as hard and from another seed. In rev-vdW-DF2 that found a state over 0.1 eV lower (3% of a mean formation energy) in 6 of them, by at most 0.8 eV. The larger ones among them had had about 50 to 65 starts on PET-MAD, where later ones have 112."], "adsorption_energy_eV": {"reaction": "CH3N(CH3)CHCH2(g) → CH3N(CH3)CHCH2*", "rev-vdW-DF2": -0.94, "r²SCAN+rVV10": -1.17, "optB88-vdW": -0.91, "RPBE": 0.31, "range": "1.48 eV, 178% of their mean size (0.26 eV without RPBE)", "signs": "differ, but only by RPBE's"}, "formation_energy_eV": {"reaction": "4 CH4(g) + NH3(g) → CH3N(CH3)CHCH2* + 5 H2(g)", "rev-vdW-DF2": 3.48, "r²SCAN+rVV10": 3.81, "optB88-vdW": 3.46, "RPBE": 5.36, "range": "1.90 eV, 47% of their mean size (0.35 eV without RPBE)", "signs": "agree"}, "desorption": {"about": "Whole, by detailed balance with an ideal gas, assuming that every collision sticks with no barrier, on 15 sites a nm². It may react sooner. The adsorbate's atoms vibrate harmonically on a rigid slab, with imaginary modes and those under 50 cm⁻¹ raised to that, which understates the entropy of what is loosely bound.", "°C": [200, 300, 400], "rev-vdW-DF2_zero_point_change_on_adsorbing_eV": 0.04, "free_energy_of_adsorption_at_10_Pa_eV": {"rev-vdW-DF2": [0.5, 0.79, 1.08], "r²SCAN+rVV10": [0.27, 0.56, 0.84], "optB88-vdW": [0.52, 0.82, 1.1]}, "log10_rate_constant_per_s": {"rev-vdW-DF2": [9.3, 10.9, 12.0], "r²SCAN+rVV10": [6.8, 8.8, 10.2], "optB88-vdW": [9.6, 11.1, 12.2], "range": [2.8, 2.3, 2.0]}, "unbound_at_this_structure_or_too_weakly_bound_for_a_rate_in": ["RPBE"]}, "in_rev-vdW-DF2": {"bonded": "C to 1 Ni (×2); N to 1 Al", "bonds_to_the_slab_Å": {"C1–Ni(s)": [2.08], "C4–Ni(s)": [2.09], "N6–Al(s)": [2.14]}, "own_bonds_Å": {"C1–C4": 1.42, "C4–N6": 1.47, "N6–C7": 1.48, "N6–C11": 1.48}, "bader_charge_e": -0.38, "bader_charges_e": {"C1": -0.17, "C4": 0.11, "N6": -1.12, "C7": 0.28, "C11": 0.28}, "work_function_eV": {"clean": 4.89, "with_it": 3.58}, "d_band_centre_of_the_bonded_atoms_when_clean_eV": -1.53, "largest_move_of_a_slab_atom_Å": 0.29, "wavenumbers_cm-1": "76 88 105 183 198 256 271 314 330 383 434 501 534 698 761 829 912 925 1001 1065 1073 1154 1161 1199 1235 1335 1377 1407 1416 1421 1434 1441 1450 2900 2908 2975 2982 3015 3019 3025 3030 3096", "poses_and_their_eV_above_it_on_the_structures_mesh": [["C to 1 Ni (×2); N to 1 Al", 0.0], ["N to 1 Al", 0.11], ["C to 1 Ni", 0.22], ["C to 1 Al; C to 1 Ni; N to 1 Al", 0.27]], "structure_Å": "C1 0.00 0.00 2.09; H2 0.96 0.40 2.43; H3 -0.17 -1.03 2.40; C4 -1.08 0.91 2.03; H5 -0.89 1.94 2.35; N6 -2.49 0.52 2.21; C7 -2.67 -0.77 2.90; H8 -2.22 -0.74 3.91; H9 -2.22 -1.58 2.30; H10 -3.75 -0.98 2.96; C11 -3.23 1.57 2.94; H12 -2.85 1.66 3.98; H13 -4.30 1.31 2.95; H14 -3.12 2.53 2.42; Ni(s) -0.38 0.50 0.11; Al(s) -2.95 0.46 0.12"}, "run_times": ["a search for a fragment's poses with the learned potential PET-MAD (78 atoms): 558 s on 16 vCPUs (AMD EPYC).", "relaxations with a learned potential, and not DFT (78 atoms): 11 s on one shared H100.", "rev-vdW-DF2 relaxation of a slab, 6 runs (64 to 78 atoms): 23 to 157 s each on 16 vCPUs (AMD EPYC, Intel Xeon).", "rev-vdW-DF2 single point on a slab, with a search for lower electronic states, 3 runs (64 to 78 atoms): 12 to 166 s each on 16 vCPUs (AMD EPYC).", "r²SCAN+rVV10 single point on a slab, with a search for lower electronic states, 2 runs (64 to 78 atoms): 68 to 152 s each on 16 vCPUs (AMD EPYC).", "optB88-vdW single point on a slab, with a search for lower electronic states, 2 runs (64 to 78 atoms): 25 to 51 s each on 16 vCPUs (AMD EPYC, Intel Xeon).", "RPBE single point on a slab, with a search for lower electronic states, 2 runs (64 to 78 atoms): 17 to 24 s each on 16 vCPUs (AMD EPYC).", "rev-vdW-DF2 force constants of an adsorbate by finite differences in the DFT code, 3 runs (78 atoms): 333 to 510 s each on 16 vCPUs (AMD EPYC, Intel Xeon)."]}